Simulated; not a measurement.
{"material": "amorphous SiO₂/largely crystalline HfO₂ with an oxide layer of 75% Pr and 25% Sr", "family": "dipole layers between amorphous silica and largely crystalline hafnia", "design": {"dopant": "Sr", "codopant": "Pr", "share": 75}, "added_cations_1e14_per_cm2": {"Pr": 5.44, "Sr": 1.81}, "method": "Learned potentials made this structure. NEP89 quenched the two films, and PET-MAD relaxed them, and then, with every mass set to 25 u, melted the middle of the stack at 5000 K, held it at 3200 K for 4.5 ps, cooled it to 1400 K in 9 ps and then to 100 K, and relaxed it. r²SCAN in our DFT code at 500 eV (PAW, Γ point, dipole correction) then relaxed it for up to 12 steps, towards 0.12 eV/Å. Atoms tagged 0 stayed where the potentials put them, and those tagged 2 moved as one body. The undoped stacks' and crystalline oxides' values were calculated beforehand in our DFT code, with the same PAW files. A threshold shift is the vacuum step of a blank, which is the same stack with a layer of HfO₂, less this stack's. The learned potential is poor for open 4f shells, so it melted La in place of Pr, and only the DFT relaxation tells the two apart. There Pr is trivalent, with its 4f electrons held in the core, so their levels are left out of the gap.", "check_against_measurements": "This method missed its check: for six elements, differences between mean shifts were 0.32 V off, where 0.25 was allowed and predicting no change gives 0.44. That supports a large change's direction, and not its size. The other quantities are unchecked. No measured shift was compared for Pr. Measured with Sr alone, in other stacks: the most negative of five caps of unknown dose (Kirsch et al., Applied Physics Letters, 2008), whose shifts were 0.25 to 0.6 V in size (Sivasubramani et al., VLSI Symposium 2007).", "limits": "There is no silicon channel, gate metal or fixed charge, and the layer was put at the interface by hand. The potentials have no explicit long-range electrostatics. PET-MAD's energies favour large dipoles more than r²SCAN's do, so it probably exaggerates differences between layers. The slab's free faces can set its gap. The melt's height is fixed by an assumed volume for each oxide, which the added thickness mostly repeats.", "note": "This is one small glass. Its step scatters from glass to glass by 0.6 to 1.2 V, depending on the layer, so only the mean of many is a prediction. A state's shares are as our DFT code divides it among the atoms, and another division would give other shares.", "caution": "Some of these results are doubtful; see the notes after them.", "zero_of_the_shifts": "The blank only adds HfO₂ to HfO₂, which should shift nothing, yet its vacuum step lies 0.26 ± 0.05 V from that of the stack with no layer, for an unknown cause. So the zero of these shifts is unsure by about that much, and those from the blank were mostly more negative than the measured ones.", "threshold_shift_of_all_cells_V": {"mean": -0.801, "standard_error": 0.067, "cells": 128, "mean_from_the_stack_with_no_layer": -0.536}, "r2SCAN": {"vacuum_step_hafnia_less_silica_eV": -1.877, "slab_gap_eV": 3.711, "highest_filled_state_shares": {"Si": 0.03, "O": 0.95, "Hf": 0.0, "Sr": 0.0, "Pr": 0.02}, "lowest_empty_state_shares": {"Si": 0.0, "O": 0.39, "Hf": 0.6, "Sr": 0.0, "Pr": 0.01}, "threshold_shift_V": 0.25, "largest_force_left_eV_per_angstrom": 0.234, "dopants": {"Pr": {"effective_coordination_number": 5.37, "oxygen_bond_angstrom": 2.411, "share_of_its_oxygens_on_Si": 0.77, "share_of_its_oxygens_on_Hf": 0.27}, "Sr": {"effective_coordination_number": 5.2, "oxygen_bond_angstrom": 2.529, "share_of_its_oxygens_on_Si": 0.7, "share_of_its_oxygens_on_Hf": 0.5}}, "Si_O_Si_bridges": 40, "oxygens_on_one_Si": 17, "O_O_bonds": 0}, "structure_from_the_learned_potentials": {"cell_angstrom": [10.5, 10.5, 29.0], "elements": "Si Si O O Si O O Si O Si Si Si O O O O Si Si O O O O Si O O O O O Si O Si O O O O O Si O Si O Si O O O O O O O O O Si O Si Si Si Si O Si O O O O O Si Si O O O O O O Si O O O O O O Hf O O O O O Hf O O Hf O Hf O O Hf O O O Hf Hf O Hf Hf O O Hf O O O O Hf Hf O Hf Hf Hf O O O O Hf O O O O O O O Hf O Hf Hf O O Hf O O O O Hf Hf Hf O Hf O O O Sr O Pr O O Sr O Pr O O Pr O O Pr Pr O Pr O", "tags": "1001111011100101110100101010010110101001110001111110100011100001001110101122122121122222211111211212222112122221212111122211111121222121212111221111111111111111111", "positions_angstrom": [[8.123, 1.253, 14.414], [10.06, 7.42, 6.16], [2.42, 7.739, 7.299], [3.336, 8.115, 9.728], [6.15, 9.117, 14.375], [0.816, 3.303, 9.514], [2.682, 3.488, 11.605], [6.4, 3.985, 6.707], [3.506, 8.304, 12.196], [1.098, 3.208, 11.122], [7.504, 2.351, 11.546], [7.18, 6.887, 5.854], [9.618, 8.591, 7.212], [2.198, 10.32, 13.311], [2.889, 2.609, 8.223], [0.621, 9.637, 9.861], [9.26, 4.898, 11.581], [7.375, 4.666, 9.49], [6.654, 5.325, 5.764], [6.93, 3.319, 10.266], [2.307, 5.9, 5.503], [6.117, 7.909, 5.123], [3.62, 4.792, 11.2], [0.992, 3.598, 6.697], [4.264, 4.3, 9.803], [8.722, 7.001, 5.294], [1.001, 7.741, 11.821], [6.251, 1.048, 8.271], [8.091, 9.01, 7.577], [8.326, 1.354, 12.781], [3.432, 8.661, 8.149], [2.41, 0.913, 10.363], [2.912, 8.06, 14.819], [0.709, 1.144, 8.144], [8.9, 4.998, 10.015], [4.889, 4.062, 7.276], [0.231, 5.901, 15.799], [2.571, 5.163, 7.977], [4.986, 8.916, 5.748], [9.191, 6.364, 12.298], [1.616, 0.181, 9.151], [0.509, 6.308, 14.214], [0.806, 8.001, 5.256], [0.138, 6.085, 6.921], [6.625, 2.439, 6.126], [7.448, 2.603, 15.013], [7.932, 1.1, 10.459], [9.841, 8.628, 13.535], [8.245, 3.798, 12.276], [6.53, 5.998, 9.848], [2.484, 7.602, 11.111], [2.778, 10.134, 8.142], [10.399, 7.223, 13.013], [1.266, 2.675, 8.032], [3.678, 4.028, 8.343], [6.469, 0.862, 6.646], [2.609, 6.019, 10.935], [3.211, 9.11, 13.684], [5.973, 8.148, 15.676], [7.447, 4.266, 7.906], [7.717, 10.283, 6.59], [4.834, 8.659, 7.355], [3.55, 8.438, 5.062], [6.824, 0.269, 9.596], [1.484, 5.181, 6.751], [7.299, 7.582, 7.34], [0.306, 4.483, 11.758], [7.699, 9.43, 9.103], [6.013, 2.186, 12.265], [5.354, 0.035, 5.721], [5.636, 10.198, 10.528], [2.321, 7.546, 5.684], [2.585, 9.532, 18.308], [8.014, 2.391, 18.18], [3.694, 4.46, 23.887], [6.14, 7.955, 23.935], [7.854, 0.899, 20.252], [6.459, 6.203, 22.123], [7.576, 0.955, 22.403], [6.604, 8.259, 13.081], [3.738, 6.2, 21.927], [8.007, 6.549, 18.15], [2.595, 7.919, 20.265], [8.993, 9.702, 21.926], [7.577, 4.454, 22.409], [8.947, 7.955, 23.884], [3.693, 0.956, 23.878], [2.328, 7.952, 22.404], [6.134, 0.95, 23.928], [1.612, 4.459, 18.303], [2.755, 6.361, 18.18], [5.578, 1.762, 17.054], [9.24, 9.718, 19.757], [5.35, 6.459, 18.077], [8.941, 0.957, 23.879], [7.805, 8.008, 20.278], [1.268, 7.885, 18.539], [10.241, 6.203, 23.512], [0.427, 2.859, 18.614], [2.328, 4.454, 22.409], [4.993, 9.701, 23.506], [6.458, 2.705, 22.12], [1.213, 9.704, 22.125], [4.027, 2.59, 16.284], [5.364, 9.641, 18.281], [6.138, 4.45, 23.938], [0.304, 5.796, 18.959], [8.987, 2.708, 21.926], [4.99, 6.201, 23.514], [2.324, 0.955, 22.407], [3.738, 2.711, 21.928], [9.087, 6.308, 19.808], [7.579, 7.952, 22.408], [4.132, 2.927, 19.916], [1.209, 6.202, 22.118], [3.864, 2.497, 14.305], [5.239, 4.505, 20.002], [10.339, 8.029, 19.963], [9.206, 2.53, 19.783], [8.945, 4.46, 23.884], [3.741, 9.7, 21.922], [1.208, 2.703, 22.117], [2.626, 0.995, 20.088], [7.906, 9.665, 18.167], [2.571, 4.461, 20.249], [2.253, 1.532, 16.721], [1.402, 0.798, 18.438], [5.144, 7.948, 20.131], [10.24, 9.702, 23.514], [4.094, 6.212, 19.792], [0.89, 7.951, 23.934], [0.884, 0.955, 23.936], [4.99, 2.703, 23.513], [5.164, 1.154, 19.835], [0.888, 4.451, 23.935], [8.39, 4.414, 20.124], [3.697, 7.954, 23.877], [3.959, 9.688, 19.784], [10.239, 2.704, 23.511], [6.547, 7.984, 18.607], [9.59, 0.881, 15.002], [6.603, 0.813, 18.462], [6.464, 9.702, 22.115], [8.987, 6.205, 21.926], [1.407, 4.812, 16.264], [1.184, 2.018, 14.506], [4.695, 9.842, 13.908], [10.293, 10.327, 11.861], [5.133, 4.418, 15.922], [4.71, 5.274, 12.256], [9.295, 9.123, 15.941], [0.114, 9.724, 18.049], [4.092, 6.64, 16.143], [3.418, 3.455, 18.077], [10.402, 0.847, 19.979], [3.969, 1.101, 11.943], [9.271, 5.225, 15.973], [7.205, 10.355, 14.738], [5.912, 7.764, 11.024], [5.918, 3.939, 13.73], [0.604, 1.976, 12.03], [7.44, 4.374, 17.058], [0.454, 7.29, 16.678]]}, "structure_after_r2SCAN": {"cell_angstrom": [10.5, 10.5, 29.0], "elements": "Si Si O O Si O O Si O Si Si Si O O O O Si Si O O O O Si O O O O O Si O Si O O O O O Si O Si O Si O O O O O O O O O Si O Si Si Si Si O Si O O O O O Si Si O O O O O O Si O O O O O O Hf O O O O O Hf O O Hf O Hf O O Hf O O O Hf Hf O Hf Hf O O Hf O O O O Hf Hf O Hf Hf Hf O O O O Hf O O O O O O O Hf O Hf Hf O O Hf O O O O Hf Hf Hf O Hf O O O Sr O Pr O O Sr O Pr O O Pr O O Pr Pr O Pr O", "tags": "1001111011100101110100101010010110101001110001111110100011100001001110101122122121122222211111211212222112122221212111122211111121222121212111221111111111111111111", "positions_angstrom": [[8.263, 1.34, 14.233], [10.06, 7.42, 6.16], [2.42, 7.739, 7.299], [3.462, 8.147, 9.714], [6.315, 9.197, 14.303], [0.84, 3.279, 9.536], [2.817, 3.532, 11.506], [6.4, 3.985, 6.707], [3.696, 8.165, 12.168], [1.214, 3.27, 11.125], [7.678, 2.319, 11.426], [7.18, 6.887, 5.854], [9.618, 8.591, 7.212], [2.416, 10.267, 13.07], [2.889, 2.609, 8.223], [0.553, 9.6, 9.753], [9.402, 4.96, 11.423], [7.442, 4.718, 9.465], [6.654, 5.325, 5.764], [6.993, 3.406, 10.305], [2.307, 5.9, 5.503], [6.117, 7.909, 5.123], [3.703, 4.865, 11.117], [0.992, 3.598, 6.697], [4.372, 4.348, 9.746], [8.722, 7.001, 5.294], [1.14, 7.848, 11.655], [6.251, 1.048, 8.271], [8.091, 9.01, 7.577], [8.568, 1.359, 12.612], [3.432, 8.661, 8.149], [2.239, 0.886, 10.419], [3.021, 8.15, 14.764], [0.709, 1.144, 8.144], [9.019, 4.988, 9.867], [4.889, 4.062, 7.276], [0.493, 6.039, 15.467], [2.571, 5.163, 7.977], [4.986, 8.916, 5.748], [9.268, 6.459, 12.072], [1.574, 0.148, 9.123], [0.666, 6.404, 13.886], [0.806, 8.001, 5.256], [0.138, 6.085, 6.921], [6.625, 2.439, 6.126], [7.68, 2.754, 14.774], [8.028, 1.151, 10.283], [9.926, 8.721, 13.296], [8.473, 3.811, 12.168], [6.65, 6.05, 9.878], [2.623, 7.596, 11.046], [2.778, 10.134, 8.142], [10.482, 7.335, 12.744], [1.266, 2.675, 8.032], [3.678, 4.028, 8.343], [6.469, 0.862, 6.646], [2.639, 6.022, 10.803], [3.392, 9.098, 13.565], [6.235, 8.291, 15.686], [7.447, 4.266, 7.906], [7.717, 10.283, 6.59], [4.834, 8.659, 7.355], [3.55, 8.438, 5.062], [6.853, 0.282, 9.577], [1.484, 5.181, 6.751], [7.299, 7.582, 7.34], [0.456, 4.617, 11.667], [7.652, 9.401, 9.099], [6.229, 2.073, 12.186], [5.354, 0.035, 5.721], [5.682, 10.26, 10.559], [2.321, 7.546, 5.684], [2.798, 9.794, 17.827], [8.171, 2.622, 17.708], [3.922, 4.696, 23.366], [6.367, 8.19, 23.414], [8.073, 1.124, 19.751], [6.687, 6.438, 21.602], [7.804, 1.19, 21.881], [6.749, 8.225, 13.1], [3.966, 6.435, 21.405], [8.324, 6.839, 17.537], [2.821, 8.172, 19.78], [9.22, 9.938, 21.405], [7.804, 4.689, 21.888], [9.174, 8.191, 23.362], [3.921, 1.191, 23.357], [2.555, 8.187, 21.883], [6.362, 1.186, 23.406], [1.844, 4.671, 17.925], [3.022, 6.583, 17.755], [5.638, 1.951, 16.701], [9.432, 9.925, 19.251], [5.689, 6.434, 17.635], [9.168, 1.192, 23.358], [7.997, 8.228, 19.719], [1.508, 8.116, 18.112], [10.468, 6.438, 22.99], [0.603, 3.116, 18.128], [2.555, 4.69, 21.888], [5.22, 9.936, 22.985], [6.686, 2.94, 21.599], [1.44, 9.939, 21.603], [4.14, 2.742, 15.812], [5.568, 9.89, 17.789], [6.366, 4.685, 23.417], [0.572, 6.028, 18.573], [9.214, 2.944, 21.405], [5.218, 6.437, 22.993], [2.552, 1.19, 21.886], [3.965, 2.946, 21.407], [9.292, 6.568, 19.273], [7.807, 8.188, 21.887], [4.374, 3.078, 19.395], [1.436, 6.438, 21.596], [4.174, 2.642, 13.859], [5.489, 4.643, 19.586], [10.556, 8.259, 19.509], [9.395, 2.767, 19.27], [9.172, 4.696, 23.363], [3.968, 9.936, 21.401], [1.435, 2.939, 21.596], [2.846, 1.272, 19.567], [8.114, 9.902, 17.659], [2.815, 4.665, 19.766], [2.309, 1.863, 16.256], [1.578, 1.006, 17.957], [5.357, 8.14, 19.505], [10.467, 9.938, 22.992], [4.392, 6.368, 19.313], [1.117, 8.186, 23.413], [1.111, 1.19, 23.415], [5.217, 2.939, 22.992], [5.411, 1.323, 19.432], [1.115, 4.686, 23.413], [8.582, 4.667, 19.554], [3.924, 8.189, 23.356], [4.194, 9.902, 19.274], [10.466, 2.939, 22.99], [6.721, 8.178, 17.907], [9.7, 1.005, 14.905], [6.807, 1.015, 17.991], [6.691, 9.937, 21.594], [9.214, 6.44, 21.405], [1.803, 5.062, 15.844], [0.538, 2.966, 14.58], [4.849, 9.86, 13.833], [10.743, 10.468, 11.855], [5.395, 4.53, 15.475], [4.753, 5.43, 12.169], [9.484, 9.217, 15.625], [0.333, 9.895, 17.6], [4.273, 6.562, 15.774], [3.664, 3.738, 17.59], [10.596, 1.081, 19.457], [4.018, 1.22, 11.931], [9.699, 5.069, 15.654], [7.322, 10.48, 14.59], [5.995, 7.866, 10.999], [6.163, 4.007, 13.335], [0.762, 2.194, 12.231], [7.564, 4.607, 16.699], [0.598, 7.418, 16.327]]}, "notes_on_the_results": {"known_limit": "Where our DFT code holds a lanthanide's 4f shell in the core, it uses pslibrary's PAW files with an added f projector. That projector was set by agreement with VASP, so a repeat in VASP isn't wholly independent. "}, "run_times": ["melt and quench of 2 cells with the learned potential PET-MAD, 64 runs (163 atoms): 2,326 to 5,967 s each on 4 vCPUs (AMD EPYC, Intel Xeon).", "r²SCAN relaxation in our DFT code, 128 runs (163 atoms): 181 to 1,067 s each on 16 vCPUs (AMD EPYC, Intel Xeon).", "HSE06 single point in our DFT code, 4 runs (163 atoms): 485 to 1,467 s each on 16 vCPUs (AMD EPYC, Intel Xeon)."]}